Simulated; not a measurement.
{"formula": "Ni5GaBi", "space_group": "P4/mmm", "property": "band gap", "method": {"name": "HSE06, without phonons or spin–orbit coupling, but for the values that name the coupling", "program": "dft", "known_error": "In our tests HSE06 closed several narrow gaps, of up to 0.3 eV, and an optical one of 0.75 eV. A zero can also be false where the real crystal has a lower symmetry."}, "structure": {"cell": {"a": 3.608, "c": 7.228}, "sites": [["Ni", "1a", 0, 0, 0], ["Ni", "4i", 0, 0.5, 0.2327], ["Ga", "1c", 0.5, 0.5, 0], ["Bi", "1b", 0, 0, 0.5]], "relaxed_in": "r²SCAN", "starting_structure": "a calculated one from the Open Quantum Materials Database"}, "values": {"band_gap_eV": 0.0, "band_gap_with_spin_orbit_eV": 0.0}, "ground_state": {"method": "r²SCAN", "program": "dft", "energy_above_hull_meV_per_atom": 106, "band_gap_eV": 0.0, "band_gap_with_spin_orbit_eV": 0.0, "magnetic_order": "none"}, "notes_on_the_results": {"notes": ["When HSE06 is made self-consistent with spin–orbit coupling, there is still no gap."]}, "run_times": {"this_property": ["HSE06 single point with band energies (7 atoms, 144 k-points, bands at 5 k-points): 8 s on 16 vCPUs (AMD EPYC).", "r²SCAN+SOC single point with band energies (7 atoms, 294 k-points, with a search for the band edges over many further k-points): 7 s on 16 vCPUs (AMD EPYC).", "HSE06+SOC single point with band energies (7 atoms, 144 k-points, bands at 2 k-points): 2.9 min on 16 vCPUs (Intel Xeon).", "Together these used 51 vCPU-minutes."]}}